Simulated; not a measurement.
{"formula": "KNi2S3", "space_group": "R-3m", "property": "refractive index and optical absorption", "method": {"name": "r²SCAN by independent particles, moved to HSE06's gap, without excitons, local fields, phonons or spin–orbit coupling", "program": "dft"}, "notes": ["The onsets share the error of HSE06's gap. In our tests on eight compounds of Cr, Fe, Co or Ni without moments, HSE06's gap was always wider than the measured one, by 0.5 to 2.3 eV, about as much as it lay above plain r²SCAN's.", "Coordinates of k are in the reciprocal axes of the conventional cell."], "caution": "Some of these results are doubtful; see the notes after them.", "values": {"refractive_index_at_long_wavelengths": 3.01, "electronic_permittivity": 9.04, "refractive_index_at_589_nm": 2.95, "refractive_index_at_589_nm_by_polarisation": {"across c": 3.2, "along c": 2.49}, "birefringence_at_long_wavelengths": 0.906, "birefringence_at_589_nm": 0.707, "abbe_number": null, "onset_of_direct_absorption_at_1_per_μm_eV": 1.51, "onset_above_band_gap_eV": 0.05, "onset_of_direct_absorption_at_10_per_μm_eV": 1.83, "direct_absorption_at_589_nm_per_μm": 25, "efficiency_of_an_ideal_solar_cell_0.5_μm_thick_by_direct_absorption_percent": 30.3}, "structure": {"cell": {"a": 6.598, "c": 19.33}, "sites": [["K", "6c", 0, 0, 0.1936], ["Ni", "3a", 0, 0, 0], ["Ni", "9e", 0.5, 0, 0], ["S", "18h", 0.1623, 0.8377, 0.6082]], "relaxed_in": "r²SCAN", "starting_structure": "a calculated one from the Alexandria database"}, "ground_state": {"method": "r²SCAN", "program": "dft", "energy_above_hull_meV_per_atom": 13, "magnetic_order": "none"}, "notes_on_the_results": {"notes": ["The shift to HSE06's gap, of 0.75 eV, is probably set by d or f levels. It would then be false for the other transitions, and this spectrum far from the real one.", "Every transition is moved up by 0.75 eV, which makes the least direct gap 1.50 eV, as in HSE06. The band gap in HSE06 is 1.45 eV, and without phonons nothing is absorbed between the two.", "The transition across r²SCAN's least direct gap, at the zone-boundary point k = (0, 0.5, 1), is weak: its Kane energy 2|p|²/m is 0.25 eV, as a mean over polarisations (0.28 across c and 0.17 along c). The first transition at that point whose mean Kane energy is 1 eV or more lies 2.97 eV higher.", "Up to 8 eV, the mean ε₂, smoothed by 0.1 eV, has peaks of 9.2 at 2.0 eV, 14 at 2.6 eV, 5.5 at 4.5 eV and 5.2 at 6.9 eV.", "Light of 589 nm lies above the direct gap, so the index there is the real part of a complex one, which we haven't tested and which can change fast with the wavelength. The mean index doesn't rise from 656 nm to 486, where it is 4.24 and 3.98, so it has no Abbe number.", "Sunlight (AM1.5G) offers 30.7 mA/cm² above the band gap of 1.45 eV, of which a film 500 nm thick on a mirror, with no reflection at its front, absorbs 28.5. With only the radiative loss of a perfect absorber with that gap, a film's efficiency would be 30.3%. That is as uncertain as the absorption near the edge.", "The shift exceeds the gap that it corrects, so the strength of the absorption near the edge is uncertain.", "The remaining notes are on the crystal's structure and ground state.", "At its size, the gap in r²SCAN is typically 20 to 40% too narrow, by our tests, and can be under half the real one."], "on_the_method": {"known_error": "In our test on pyrite, in which so large a shift was set by d levels, this method put the edge of absorption over 1 eV too high."}}, "run_times": {"this_property": ["HSE06 single point (12 atoms, 4×4×4 k-mesh): 13 s on 16 vCPUs (Intel Xeon).", "r²SCAN single point with independent-particle optics (12 atoms, 162 k-points, 81-point k-mesh for the optics, 130 bands, k·p interpolation between the k-points): 33 s on 4 vCPUs (AMD EPYC).", "r²SCAN single point with independent-particle optics (12 atoms, 162 k-points, 1 k-point for the optics, 38 empty bands): 14 s on 4 vCPUs (AMD EPYC).", "Together these used 6.6 vCPU-minutes."]}}